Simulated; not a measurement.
{"material": "amorphous Ga₀.₈Ta₀.₂O₁.₇ on GaN", "family": "amorphous insulators on GaN and silicon carbide", "design": {"channel": "GaN", "host": "Ga", "guest": "Ta", "share": 0.2, "nitrogen": 0}, "what": "one periodic stack of amorphous Ga₀.₈Ta₀.₂O₁.₇ and GaN(0001), with two interfaces", "formula": "Ga155Ta9H18N120O84", "method": "Quenched from the melt with the learned potential PET-MAD, and partly relaxed in r²SCAN with the channel's inner planes held. The barriers use this stack's line-up, HSE06 edges for the channel, and dielectric-dependent PBE0 edges for the vibrating glass. The channel is two mirrored halves, whose backs are capped with hydrogen and face each other across a gap.", "check_against_measurements": {"summary": "Barriers for holes were compared with 18 photoemission values from three groups, mostly of simple oxides on GaN. A change of insulator within one group's values was 0.63 eV off, against 1.03 eV for predicting no change, but among the metal oxides alone it was hardly better than predicting no change. Barriers for electrons failed the same check (1.6 eV off, no better than no change), and oxynitrides, the interface's own dipole and the other properties are unchecked.", "properties": {"barrier for holes": {"bar": "missed, with an error in a change of 0.63 eV, where 0.5 was allowed and predicting no change gives 1.03", "least_change_taken_as_resolved": "0.65 eV"}}, "failed": {"barrier for electrons": "an error in a change of 1.63 eV, against a bar of 0.50 and 1.60 for predicting no change"}}, "known_limit": "Against 12 measured cases on GaN and SiC, ten of this method's conduction edges were within about 0.8 eV, as often high as low. MgO's was about 3 eV too low, and that of an oxide of Al and Ti 1.5 eV too high. So a change in the barrier for electrons between insulators was no better than predicting none.", "caveats": ["By our own rule, a cell is partly crystallised if its cations' strongest Bragg peak is over half a perfect crystal's. Glassy ones have 0.15 to 0.4 of it, and some lie between.", "The hybrid's gaps of these glasses can miss those of real films by about 2 eV either way. Silica's is 9.9 eV against a measured 8.9 (Afanas'ev and Stesmans, 2000), and MgO's barriers on GaN are 2.3 eV for holes and 0.1 for electrons, against a measured 1.2 and 2.8 (Supardan and colleagues, 2019)."], "against_photoemission": "This very pair wasn't compared. In the check's Ga₂O₃ on GaN, the insulator's conduction edge over the channel's valence edge is 0.38 eV below one group's measured value, and the barrier for holes is within 0.1 eV of one group's measured value. This design may miss by another amount.", "quench_ps": 14.1, "partly_crystallised": false, "strongest_bragg_peak_of_the_cations": 0.391, "barriers_ev": {"electrons": 1.186, "holes": 1.136}, "r2scan_gap_at_one_k_point_ev": 2.202, "largest_force_left_ev_angstrom": 0.077, "structure_from_learned_potential": {"lattice_angstrom": [[9.567, 5.524, 0.0], [-9.567, 5.524, 0.0], [0.0, 0.0, 45.85]], "sites_fractional": [["Ga", 0.9958, 0.502, 0.6118], ["Ga", 0.1625, 0.8333, 0.6109], ["Ga", 0.0002, 0.0035, 0.6104], ["Ga", 0.1599, 0.3333, 0.6109], ["Ga", 0.3366, 0.6684, 0.6135], ["Ga", 0.3348, 0.1673, 0.6117], ["Ga", 0.4923, 0.4979, 0.6118], ["Ga", 0.6692, 0.838, 0.61], ["Ga", 0.497, 0.9971, 0.611], ["Ga", 0.6656, 0.3363, 0.6114], ["Ga", 0.8322, 0.6703, 0.612], ["Ga", 0.8301, 0.171, 0.6127], ["N", 0.1681, 0.667, 0.5992], ["N", 0.3309, 0.9993, 0.5977], ["N", 0.1692, 0.1699, 0.5982], ["N", 0.3281, 0.5002, 0.5979], ["N", 0.4992, 0.8323, 0.5973], ["N", 0.4985, 0.3348, 0.5977], ["N", 0.6621, 0.665, 0.5987], ["N", 0.8346, 0.0073, 0.5973], ["N", 0.6619, 0.1664, 0.5982], ["N", 0.8302, 0.5036, 0.5972], ["N", 0.9982, 0.8358, 0.5969], ["N", 0.9951, 0.3357, 0.5975], ["Ga", 0.1673, 0.6663, 0.5559], ["Ga", 0.3331, 1.0, 0.5552], ["Ga", 0.1675, 0.1672, 0.5553], ["Ga", 0.3328, 0.5004, 0.5554], ["Ga", 0.4994, 0.8327, 0.5551], ["Ga", 0.5, 0.3335, 0.5553], ["Ga", 0.6662, 0.6659, 0.5556], ["Ga", 0.8337, 0.0017, 0.555], ["Ga", 0.6663, 0.1666, 0.5555], ["Ga", 0.833, 0.5006, 0.5551], ["Ga", 0.9997, 0.8334, 0.5549], ["Ga", 0.999, 0.3335, 0.5552], ["N", 0.0, 0.5, 0.5413], ["N", 0.1667, 0.8333, 0.5413], ["N", 0.0, 0.0, 0.5413], ["N", 0.1667, 0.3333, 0.5413], ["N", 0.3333, 0.6667, 0.5413], ["N", 0.3333, 0.1667, 0.5413], ["N", 0.5, 0.5, 0.5413], ["N", 0.6667, 0.8333, 0.5413], ["N", 0.5, 0.0, 0.5413], ["N", 0.6667, 0.3333, 0.5413], ["N", 0.8333, 0.6667, 0.5413], ["N", 0.8333, 0.1667, 0.5413], ["Ga", 0.0, 0.5, 0.4987], ["Ga", 0.1667, 0.8333, 0.4987], ["Ga", 0.0, 0.0, 0.4987], ["Ga", 0.1667, 0.3333, 0.4987], ["Ga", 0.3333, 0.6667, 0.4987], ["Ga", 0.3333, 0.1667, 0.4987], ["Ga", 0.5, 0.5, 0.4987], ["Ga", 0.6667, 0.8333, 0.4987], ["Ga", 0.5, 0.0, 0.4987], ["Ga", 0.6667, 0.3333, 0.4987], ["Ga", 0.8333, 0.6667, 0.4987], ["Ga", 0.8333, 0.1667, 0.4987], ["N", 0.1667, 0.6667, 0.4847], ["N", 0.3333, 1.0, 0.4847], ["N", 0.1667, 0.1667, 0.4847], ["N", 0.3333, 0.5, 0.4847], ["N", 0.5, 0.8333, 0.4847], ["N", 0.5, 0.3333, 0.4847], ["N", 0.6667, 0.6667, 0.4847], ["N", 0.8333, 1.0, 0.4847], ["N", 0.6667, 0.1667, 0.4847], ["N", 0.8333, 0.5, 0.4847], ["N", 0.0, 0.8333, 0.4847], ["N", 1.0, 0.3333, 0.4847], ["Ga", 0.1667, 0.6667, 0.442], ["Ga", 0.3333, 1.0, 0.442], ["Ga", 0.1667, 0.1667, 0.442], ["Ga", 0.3333, 0.5, 0.442], ["Ga", 0.5, 0.8333, 0.442], ["Ga", 0.5, 0.3333, 0.442], ["Ga", 0.6667, 0.6667, 0.442], ["Ga", 0.8333, 1.0, 0.442], ["Ga", 0.6667, 0.1667, 0.442], ["Ga", 0.8333, 0.5, 0.442], ["Ga", 0.0, 0.8333, 0.442], ["Ga", 1.0, 0.3333, 0.442], ["N", 0.0, 0.5, 0.428], ["N", 0.1667, 0.8333, 0.428], ["N", 0.0, 0.0, 0.428], ["N", 0.1667, 0.3333, 0.428], ["N", 0.3333, 0.6667, 0.428], ["N", 0.3333, 0.1667, 0.428], ["N", 0.5, 0.5, 0.428], ["N", 0.6667, 0.8333, 0.428], ["N", 0.5, 0.0, 0.428], ["N", 0.6667, 0.3333, 0.428], ["N", 0.8333, 0.6667, 0.428], ["N", 0.8333, 0.1667, 0.428], ["Ga", 0.0, 0.5, 0.3854], ["Ga", 0.1667, 0.8333, 0.3854], ["Ga", 0.0, 0.0, 0.3854], ["Ga", 0.1667, 0.3333, 0.3854], ["Ga", 0.3333, 0.6667, 0.3854], ["Ga", 0.3333, 0.1667, 0.3854], ["Ga", 0.5, 0.5, 0.3854], ["Ga", 0.6667, 0.8333, 0.3854], ["Ga", 0.5, 0.0, 0.3854], ["Ga", 0.6667, 0.3333, 0.3854], ["Ga", 0.8333, 0.6667, 0.3854], ["Ga", 0.8333, 0.1667, 0.3854], ["N", 0.1667, 0.6667, 0.3714], ["N", 0.3333, 1.0, 0.3714], ["N", 0.1667, 0.1667, 0.3714], ["N", 0.3333, 0.5, 0.3714], ["N", 0.5, 0.8333, 0.3714], ["N", 0.5, 0.3333, 0.3714], ["N", 0.6667, 0.6667, 0.3714], ["N", 0.8333, 1.0, 0.3714], ["N", 0.6667, 0.1667, 0.3714], ["N", 0.8333, 0.5, 0.3714], ["N", 0.0, 0.8333, 0.3714], ["N", 1.0, 0.3333, 0.3714], ["H", 0.3333, 1.0, 0.3492], ["H", 0.1667, 0.1667, 0.3492], ["H", 0.3333, 0.5, 0.3492], ["H", 0.5, 0.8333, 0.3492], ["H", 0.6667, 0.6667, 0.3492], ["H", 0.6667, 0.1667, 0.3492], ["H", 0.8333, 0.5, 0.3492], ["H", 0.0, 0.8333, 0.3492], ["H", 1.0, 0.3333, 0.3492], ["Ga", 0.9975, 0.5003, 0.001], ["Ga", 0.1664, 0.8326, 0.001], ["Ga", 0.0051, 0.0011, 0.0003], ["Ga", 0.1627, 0.33, 0.9986], ["Ga", 0.3294, 0.6622, 0.0006], ["Ga", 0.3419, 0.1693, 0.9989], ["Ga", 0.4967, 0.4963, 0.0008], ["Ga", 0.6671, 0.8283, 0.9998], ["Ga", 0.5017, 0.0002, 0.9992], ["Ga", 0.6687, 0.3386, 0.0015], ["Ga", 0.8328, 0.6668, 0.0021], ["Ga", 0.8324, 0.1667, 0.9973], ["N", 0.1652, 0.6663, 0.0147], ["N", 0.3356, 0.9993, 0.0137], ["N", 0.1724, 0.1689, 0.013], ["N", 0.3284, 0.4964, 0.0138], ["N", 0.4999, 0.8312, 0.0128], ["N", 0.5016, 0.3337, 0.0156], ["N", 0.6638, 0.6627, 0.015], ["N", 0.8346, 0.0005, 0.0124], ["N", 0.6674, 0.1669, 0.0125], ["N", 0.8352, 0.5021, 0.0156], ["N", 0.0018, 0.8353, 0.0146], ["N", 0.9959, 0.3307, 0.0136], ["Ga", 0.1663, 0.6666, 0.0569], ["Ga", 0.3341, 0.0006, 0.0563], ["Ga", 0.1683, 0.1677, 0.056], ["Ga", 0.3324, 0.4991, 0.0564], ["Ga", 0.5001, 0.833, 0.0561], ["Ga", 0.5, 0.3333, 0.0571], ["Ga", 0.666, 0.6658, 0.057], ["Ga", 0.8336, 0.0005, 0.0558], ["Ga", 0.6672, 0.1666, 0.056], ["Ga", 0.8338, 0.5002, 0.0574], ["Ga", 0.0006, 0.8339, 0.057], ["Ga", 0.9993, 0.3326, 0.0562], ["N", 0.0, 0.5, 0.0706], ["N", 0.1667, 0.8333, 0.0706], ["N", 0.0, 0.0, 0.0706], ["N", 0.1667, 0.3333, 0.0706], ["N", 0.3333, 0.6667, 0.0706], ["N", 0.3333, 0.1667, 0.0706], ["N", 0.5, 0.5, 0.0706], ["N", 0.6667, 0.8333, 0.0706], ["N", 0.5, 0.0, 0.0706], ["N", 0.6667, 0.3333, 0.0706], ["N", 0.8333, 0.6667, 0.0706], ["N", 0.8333, 0.1667, 0.0706], ["Ga", 0.0, 0.5, 0.1133], ["Ga", 0.1667, 0.8333, 0.1133], ["Ga", 0.0, 0.0, 0.1133], ["Ga", 0.1667, 0.3333, 0.1133], ["Ga", 0.3333, 0.6667, 0.1133], ["Ga", 0.3333, 0.1667, 0.1133], ["Ga", 0.5, 0.5, 0.1133], ["Ga", 0.6667, 0.8333, 0.1133], ["Ga", 0.5, 0.0, 0.1133], ["Ga", 0.6667, 0.3333, 0.1133], ["Ga", 0.8333, 0.6667, 0.1133], ["Ga", 0.8333, 0.1667, 0.1133], ["N", 0.1667, 0.6667, 0.1273], ["N", 0.3333, 1.0, 0.1273], ["N", 0.1667, 0.1667, 0.1273], ["N", 0.3333, 0.5, 0.1273], ["N", 0.5, 0.8333, 0.1273], ["N", 0.5, 0.3333, 0.1273], ["N", 0.6667, 0.6667, 0.1273], ["N", 0.8333, 1.0, 0.1273], ["N", 0.6667, 0.1667, 0.1273], ["N", 0.8333, 0.5, 0.1273], ["N", 0.0, 0.8333, 0.1273], ["N", 1.0, 0.3333, 0.1273], ["Ga", 0.1667, 0.6667, 0.1699], ["Ga", 0.3333, 1.0, 0.1699], ["Ga", 0.1667, 0.1667, 0.1699], ["Ga", 0.3333, 0.5, 0.1699], ["Ga", 0.5, 0.8333, 0.1699], ["Ga", 0.5, 0.3333, 0.1699], ["Ga", 0.6667, 0.6667, 0.1699], ["Ga", 0.8333, 1.0, 0.1699], ["Ga", 0.6667, 0.1667, 0.1699], ["Ga", 0.8333, 0.5, 0.1699], ["Ga", 0.0, 0.8333, 0.1699], ["Ga", 1.0, 0.3333, 0.1699], ["N", 0.0, 0.5, 0.1839], ["N", 0.1667, 0.8333, 0.1839], ["N", 0.0, 0.0, 0.1839], ["N", 0.1667, 0.3333, 0.1839], ["N", 0.3333, 0.6667, 0.1839], ["N", 0.3333, 0.1667, 0.1839], ["N", 0.5, 0.5, 0.1839], ["N", 0.6667, 0.8333, 0.1839], ["N", 0.5, 0.0, 0.1839], ["N", 0.6667, 0.3333, 0.1839], ["N", 0.8333, 0.6667, 0.1839], ["N", 0.8333, 0.1667, 0.1839], ["Ga", 0.0, 0.5, 0.2266], ["Ga", 0.1667, 0.8333, 0.2266], ["Ga", 0.0, 0.0, 0.2266], ["Ga", 0.1667, 0.3333, 0.2266], ["Ga", 0.3333, 0.6667, 0.2266], ["Ga", 0.3333, 0.1667, 0.2266], ["Ga", 0.5, 0.5, 0.2266], ["Ga", 0.6667, 0.8333, 0.2266], ["Ga", 0.5, 0.0, 0.2266], ["Ga", 0.6667, 0.3333, 0.2266], ["Ga", 0.8333, 0.6667, 0.2266], ["Ga", 0.8333, 0.1667, 0.2266], ["N", 0.1667, 0.6667, 0.2405], ["N", 0.3333, 1.0, 0.2405], ["N", 0.1667, 0.1667, 0.2405], ["N", 0.3333, 0.5, 0.2405], ["N", 0.5, 0.8333, 0.2405], ["N", 0.5, 0.3333, 0.2405], ["N", 0.6667, 0.6667, 0.2405], ["N", 0.8333, 1.0, 0.2405], ["N", 0.6667, 0.1667, 0.2405], ["N", 0.8333, 0.5, 0.2405], ["N", 0.0, 0.8333, 0.2405], ["N", 1.0, 0.3333, 0.2405], ["H", 0.3333, 1.0, 0.2628], ["H", 0.1667, 0.1667, 0.2628], ["H", 0.3333, 0.5, 0.2628], ["H", 0.5, 0.8333, 0.2628], ["H", 0.6667, 0.6667, 0.2628], ["H", 0.6667, 0.1667, 0.2628], ["H", 0.8333, 0.5, 0.2628], ["H", 0.0, 0.8333, 0.2628], ["H", 1.0, 0.3333, 0.2628], ["O", 0.0318, 0.5862, 0.7501], ["O", 0.5882, 0.9245, 0.7049], ["O", 0.5046, 0.9821, 0.9579], ["O", 0.547, 0.4123, 0.7045], ["O", 0.9766, 0.4788, 0.8127], ["O", 0.2881, 0.6912, 0.8476], ["Ga", 0.7437, 0.3415, 0.8831], ["O", 0.0844, 0.1293, 0.7483], ["O", 0.6912, 0.1594, 0.8124], ["Ga", 0.0897, 0.9101, 0.9364], ["Ga", 0.6595, 0.368, 0.7352], ["O", 0.8591, 0.7153, 0.6514], ["Ga", 0.1265, 0.6472, 0.8269], ["O", 0.2168, 0.2517, 0.6951], ["O", 0.9587, 0.1963, 0.8031], ["O", 0.1377, 0.666, 0.6958], ["Ga", 0.898, 0.5134, 0.7783], ["O", 0.8554, 0.9536, 0.917], ["O", 0.1581, 0.8376, 0.6514], ["O", 0.0306, 0.0144, 0.9597], ["Ga", 0.5249, 0.8352, 0.6692], ["O", 0.0747, 0.2063, 0.9041], ["O", 0.765, 0.0572, 0.7543], ["Ga", 0.4317, 0.6872, 0.7698], ["O", 0.8424, 0.5251, 0.6967], ["O", 0.356, 0.9915, 0.7054], ["O", 0.2047, 0.0065, 0.9076], ["O", 0.5767, 0.7078, 0.7478], ["O", 0.1168, 0.3191, 0.9591], ["Ga", 0.8648, 0.2828, 0.8238], ["O", 0.9392, 0.7748, 0.914], ["Ta", 0.6331, 0.5356, 0.8382], ["O", 0.6705, 0.5427, 0.9231], ["O", 0.9825, 0.3845, 0.7], ["O", 0.6702, 0.2368, 0.7056], ["Ga", 0.3205, 0.0722, 0.8374], ["O", 0.3379, 0.0971, 0.7991], ["Ta", 0.131, 0.5394, 0.7252], ["O", 0.6865, 0.3748, 0.9621], ["O", 0.3765, 0.66, 0.6539], ["O", 0.829, 0.2166, 0.6519], ["Ga", 0.333, 0.8275, 0.9444], ["O", 0.5551, 0.3988, 0.8043], ["Ga", 0.1403, 0.4885, 0.9433], ["Ga", 0.837, 0.8618, 0.672], ["O", 0.9915, 0.0146, 0.6503], ["O", 0.3652, 0.1567, 0.6521], ["O", 0.9088, 0.0426, 0.856], ["Ga", 0.0614, 0.8436, 0.7901], ["O", 0.9976, 0.8353, 0.7], ["Ga", 0.4994, 0.3305, 0.669], ["O", 0.4585, 0.5009, 0.8513], ["Ga", 0.7244, 0.8982, 0.7278], ["O", 0.6445, 0.7476, 0.8985], ["Ga", 0.6513, 0.1094, 0.9331], ["Ga", 0.2199, 0.3161, 0.7322], ["O", 0.6801, 0.0407, 0.8988], ["Ga", 0.9548, 0.1813, 0.7619], ["Ta", 0.4093, 0.2805, 0.7812], ["Ga", 0.2211, 0.1684, 0.8958], ["O", 0.8185, 0.1472, 0.9553], ["O", 0.8971, 0.6743, 0.7908], ["Ga", 0.0219, 0.9511, 0.7323], ["O", 0.0839, 0.7289, 0.8594], ["Ga", 0.9717, 0.1275, 0.9388], ["O", 0.3861, 0.9829, 0.8562], ["Ta", 0.0593, 0.1306, 0.8288], ["O", 0.3562, 0.5886, 0.8044], ["Ga", 0.3022, 0.4345, 0.8279], ["Ga", 0.0523, 0.3418, 0.8827], ["Ga", 0.3228, 0.9792, 0.6676], ["Ta", 0.8267, 0.3494, 0.6777], ["Ga", 0.9238, 0.6685, 0.8814], ["O", 0.8756, 0.5059, 0.9027], ["O", 0.3408, 0.8018, 0.9074], ["O", 0.4867, 0.2361, 0.7503], ["O", 0.1833, 0.8449, 0.9601], ["Ta", 0.9892, 0.685, 0.6789], ["O", 0.4455, 0.45, 0.6514], ["O", 0.6984, 0.551, 0.7473], ["O", 0.8764, 0.2994, 0.8651], ["O", 0.662, 0.348, 0.6518], ["Ta", 0.7512, 0.7437, 0.9303], ["O", 0.4666, 0.9534, 0.6507], ["Ga", 0.4579, 0.7548, 0.829], ["O", 0.1332, 0.3358, 0.8479], ["O", 0.0863, 0.3627, 0.7485], ["O", 0.0387, 0.9756, 0.8093], ["O", 0.7903, 0.6726, 0.8592], ["O", 0.1437, 0.9035, 0.7537], ["O", 0.9036, 0.0179, 0.7009], ["O", 0.2943, 0.6527, 0.9605], ["O", 0.3919, 0.3122, 0.9058], ["O", 0.67, 0.3934, 0.8536], ["O", 0.2884, 0.5106, 0.7089], ["O", 0.8504, 0.8596, 0.7522], ["Ta", 0.5107, 0.3519, 0.9375], ["O", 0.2107, 0.1341, 0.855], ["Ga", 0.5978, 0.5867, 0.72], ["O", 0.3697, 0.3981, 0.7561], ["Ga", 0.7482, 0.695, 0.7739], ["O", 0.1287, 0.493, 0.9048], ["O", 0.6933, 0.7499, 0.6988], ["O", 0.6739, 0.7905, 0.961], ["O", 0.4675, 0.4614, 0.9618], ["O", 0.1936, 0.791, 0.7989], ["Ga", 0.0487, 0.1632, 0.6763], ["Ga", 0.2908, 0.865, 0.7602], ["Ga", 0.301, 0.4662, 0.6708], ["O", 0.9897, 0.5031, 0.9603], ["O", 0.514, 0.849, 0.7938], ["O", 0.657, 0.6671, 0.808], ["O", 0.8543, 0.6784, 0.9625], ["O", 0.4819, 0.998, 0.7561], ["O", 0.2991, 0.7037, 0.748], ["O", 0.7746, 0.3523, 0.7622], ["Ga", 0.2735, 0.8195, 0.8744], ["O", 0.1375, 0.3351, 0.651], ["O", 0.609, 0.8546, 0.8509], ["Ta", 0.739, 0.9318, 0.8809], ["O", 0.6272, 0.2462, 0.9143], ["Ga", 0.5333, 0.0535, 0.7176], ["Ga", 0.8417, 0.5209, 0.9427], ["Ga", 0.6267, 0.038, 0.783], ["O", 0.9593, 0.5166, 0.6506], ["O", 0.2429, 0.2726, 0.8063], ["O", 0.6851, 0.8641, 0.6497], ["O", 0.3991, 0.1899, 0.9606]]}, "structure_after_r2scan": {"lattice_angstrom": [[9.567, 5.524, 0.0], [-9.567, 5.524, 0.0], [0.0, 0.0, 45.85]], "sites_fractional": [["Ga", 0.9968, 0.5017, 0.6119], ["Ga", 0.1636, 0.8329, 0.6112], ["Ga", 0.0013, 0.0032, 0.6105], ["Ga", 0.161, 0.3329, 0.6113], ["Ga", 0.3376, 0.6683, 0.6135], ["Ga", 0.3357, 0.1668, 0.6118], ["Ga", 0.4938, 0.4976, 0.612], ["Ga", 0.6699, 0.8377, 0.6102], ["Ga", 0.4983, 0.997, 0.6112], ["Ga", 0.6666, 0.336, 0.6117], ["Ga", 0.8335, 0.6701, 0.6123], ["Ga", 0.8312, 0.1707, 0.6128], ["N", 0.169, 0.6668, 0.5992], ["N", 0.3319, 0.9989, 0.5978], ["N", 0.1702, 0.1698, 0.5982], ["N", 0.3295, 0.4999, 0.598], ["N", 0.5001, 0.8322, 0.5973], ["N", 0.4994, 0.3344, 0.5978], ["N", 0.6635, 0.6651, 0.5988], ["N", 0.8354, 0.0069, 0.5973], ["N", 0.6631, 0.1665, 0.5983], ["N", 0.8312, 0.5034, 0.5975], ["N", 0.9994, 0.8355, 0.5971], ["N", 0.9965, 0.3356, 0.5976], ["Ga", 0.1674, 0.6664, 0.556], ["Ga", 0.3332, 0.9999, 0.5553], ["Ga", 0.1676, 0.1673, 0.5554], ["Ga", 0.3328, 0.5003, 0.5555], ["Ga", 0.4995, 0.8328, 0.5551], ["Ga", 0.5001, 0.3335, 0.5554], ["Ga", 0.6664, 0.6659, 0.5557], ["Ga", 0.8338, 0.0017, 0.5551], ["Ga", 0.6664, 0.1667, 0.5556], ["Ga", 0.833, 0.5006, 0.5553], ["Ga", 0.9998, 0.8334, 0.555], ["Ga", 0.9992, 0.3336, 0.5554], ["N", 0.0, 0.5, 0.5413], ["N", 0.1667, 0.8333, 0.5413], ["N", 0.0, 0.0, 0.5413], ["N", 0.1667, 0.3333, 0.5413], ["N", 0.3333, 0.6667, 0.5413], ["N", 0.3333, 0.1667, 0.5413], ["N", 0.5, 0.5, 0.5413], ["N", 0.6667, 0.8333, 0.5413], ["N", 0.5, 0.0, 0.5413], ["N", 0.6667, 0.3333, 0.5413], ["N", 0.8333, 0.6667, 0.5413], ["N", 0.8333, 0.1667, 0.5413], ["Ga", 0.0, 0.5, 0.4987], ["Ga", 0.1667, 0.8333, 0.4987], ["Ga", 0.0, 0.0, 0.4987], ["Ga", 0.1667, 0.3333, 0.4987], ["Ga", 0.3333, 0.6667, 0.4987], ["Ga", 0.3333, 0.1667, 0.4987], ["Ga", 0.5, 0.5, 0.4987], ["Ga", 0.6667, 0.8333, 0.4987], ["Ga", 0.5, 0.0, 0.4987], ["Ga", 0.6667, 0.3333, 0.4987], ["Ga", 0.8333, 0.6667, 0.4987], ["Ga", 0.8333, 0.1667, 0.4987], ["N", 0.1667, 0.6667, 0.4847], ["N", 0.3333, 1.0, 0.4847], ["N", 0.1667, 0.1667, 0.4847], ["N", 0.3333, 0.5, 0.4847], ["N", 0.5, 0.8333, 0.4847], ["N", 0.5, 0.3333, 0.4847], ["N", 0.6667, 0.6667, 0.4847], ["N", 0.8333, 1.0, 0.4847], ["N", 0.6667, 0.1667, 0.4847], ["N", 0.8333, 0.5, 0.4847], ["N", 0.0, 0.8333, 0.4847], ["N", 1.0, 0.3333, 0.4847], ["Ga", 0.1667, 0.6667, 0.442], ["Ga", 0.3333, 1.0, 0.442], ["Ga", 0.1667, 0.1667, 0.442], ["Ga", 0.3333, 0.5, 0.442], ["Ga", 0.5, 0.8333, 0.442], ["Ga", 0.5, 0.3333, 0.442], ["Ga", 0.6667, 0.6667, 0.442], ["Ga", 0.8333, 1.0, 0.442], ["Ga", 0.6667, 0.1667, 0.442], ["Ga", 0.8333, 0.5, 0.442], ["Ga", 0.0, 0.8333, 0.442], ["Ga", 1.0, 0.3333, 0.442], ["N", 0.0, 0.5, 0.428], ["N", 0.1667, 0.8333, 0.428], ["N", 0.0, 0.0, 0.428], ["N", 0.1667, 0.3333, 0.428], ["N", 0.3333, 0.6667, 0.428], ["N", 0.3333, 0.1667, 0.428], ["N", 0.5, 0.5, 0.428], ["N", 0.6667, 0.8333, 0.428], ["N", 0.5, 0.0, 0.428], ["N", 0.6667, 0.3333, 0.428], ["N", 0.8333, 0.6667, 0.428], ["N", 0.8333, 0.1667, 0.428], ["Ga", 0.0, 0.5, 0.3854], ["Ga", 0.1667, 0.8333, 0.3854], ["Ga", 0.0, 0.0, 0.3854], ["Ga", 0.1667, 0.3333, 0.3854], ["Ga", 0.3333, 0.6667, 0.3854], ["Ga", 0.3333, 0.1667, 0.3854], ["Ga", 0.5, 0.5, 0.3854], ["Ga", 0.6667, 0.8333, 0.3854], ["Ga", 0.5, 0.0, 0.3854], ["Ga", 0.6667, 0.3333, 0.3854], ["Ga", 0.8333, 0.6667, 0.3854], ["Ga", 0.8333, 0.1667, 0.3854], ["N", 0.1667, 0.6667, 0.3714], ["N", 0.3333, 1.0, 0.3714], ["N", 0.1667, 0.1667, 0.3714], ["N", 0.3333, 0.5, 0.3714], ["N", 0.5, 0.8333, 0.3714], ["N", 0.5, 0.3333, 0.3714], ["N", 0.6667, 0.6667, 0.3714], ["N", 0.8333, 1.0, 0.3714], ["N", 0.6667, 0.1667, 0.3714], ["N", 0.8333, 0.5, 0.3714], ["N", 0.0, 0.8333, 0.3714], ["N", 1.0, 0.3333, 0.3714], ["H", 0.3333, 1.0, 0.3492], ["H", 0.1667, 0.1667, 0.3492], ["H", 0.3333, 0.5, 0.3492], ["H", 0.5, 0.8333, 0.3492], ["H", 0.6667, 0.6667, 0.3492], ["H", 0.6667, 0.1667, 0.3492], ["H", 0.8333, 0.5, 0.3492], ["H", 0.0, 0.8333, 0.3492], ["H", 1.0, 0.3333, 0.3492], ["Ga", 0.9983, 0.4999, 0.0009], ["Ga", 0.167, 0.8321, 0.0011], ["Ga", 0.0059, 0.0007, 0.0005], ["Ga", 0.1634, 0.3299, 0.9988], ["Ga", 0.3302, 0.662, 0.0007], ["Ga", 0.3428, 0.1692, 0.9991], ["Ga", 0.4975, 0.4959, 0.0007], ["Ga", 0.6683, 0.8278, 0.9995], ["Ga", 0.5026, 0.9998, 0.9992], ["Ga", 0.6695, 0.3383, 0.0016], ["Ga", 0.8337, 0.6664, 0.0021], ["Ga", 0.8334, 0.1664, 0.9974], ["N", 0.1659, 0.666, 0.0148], ["N", 0.3365, 0.9991, 0.0137], ["N", 0.1732, 0.1688, 0.0131], ["N", 0.3295, 0.4963, 0.0138], ["N", 0.5012, 0.8309, 0.0128], ["N", 0.5027, 0.3337, 0.0157], ["N", 0.6646, 0.6623, 0.0149], ["N", 0.8354, 0.0001, 0.0124], ["N", 0.6684, 0.1666, 0.0126], ["N", 0.8363, 0.5018, 0.0156], ["N", 0.0028, 0.835, 0.0147], ["N", 0.9965, 0.3305, 0.0137], ["Ga", 0.1663, 0.6665, 0.0569], ["Ga", 0.3341, 0.0005, 0.0563], ["Ga", 0.1684, 0.1678, 0.056], ["Ga", 0.3325, 0.4991, 0.0564], ["Ga", 0.5002, 0.833, 0.056], ["Ga", 0.5001, 0.3334, 0.0571], ["Ga", 0.666, 0.6657, 0.0569], ["Ga", 0.8336, 0.0004, 0.0558], ["Ga", 0.6673, 0.1666, 0.056], ["Ga", 0.8339, 0.5003, 0.0574], ["Ga", 0.0007, 0.8339, 0.057], ["Ga", 0.9992, 0.3326, 0.0562], ["N", 0.0, 0.5, 0.0706], ["N", 0.1667, 0.8333, 0.0706], ["N", 0.0, 0.0, 0.0706], ["N", 0.1667, 0.3333, 0.0706], ["N", 0.3333, 0.6667, 0.0706], ["N", 0.3333, 0.1667, 0.0706], ["N", 0.5, 0.5, 0.0706], ["N", 0.6667, 0.8333, 0.0706], ["N", 0.5, 0.0, 0.0706], ["N", 0.6667, 0.3333, 0.0706], ["N", 0.8333, 0.6667, 0.0706], ["N", 0.8333, 0.1667, 0.0706], ["Ga", 0.0, 0.5, 0.1133], ["Ga", 0.1667, 0.8333, 0.1133], ["Ga", 0.0, 0.0, 0.1133], ["Ga", 0.1667, 0.3333, 0.1133], ["Ga", 0.3333, 0.6667, 0.1133], ["Ga", 0.3333, 0.1667, 0.1133], ["Ga", 0.5, 0.5, 0.1133], ["Ga", 0.6667, 0.8333, 0.1133], ["Ga", 0.5, 0.0, 0.1133], ["Ga", 0.6667, 0.3333, 0.1133], ["Ga", 0.8333, 0.6667, 0.1133], ["Ga", 0.8333, 0.1667, 0.1133], ["N", 0.1667, 0.6667, 0.1273], ["N", 0.3333, 1.0, 0.1273], ["N", 0.1667, 0.1667, 0.1273], ["N", 0.3333, 0.5, 0.1273], ["N", 0.5, 0.8333, 0.1273], ["N", 0.5, 0.3333, 0.1273], ["N", 0.6667, 0.6667, 0.1273], ["N", 0.8333, 1.0, 0.1273], ["N", 0.6667, 0.1667, 0.1273], ["N", 0.8333, 0.5, 0.1273], ["N", 0.0, 0.8333, 0.1273], ["N", 1.0, 0.3333, 0.1273], ["Ga", 0.1667, 0.6667, 0.1699], ["Ga", 0.3333, 1.0, 0.1699], ["Ga", 0.1667, 0.1667, 0.1699], ["Ga", 0.3333, 0.5, 0.1699], ["Ga", 0.5, 0.8333, 0.1699], ["Ga", 0.5, 0.3333, 0.1699], ["Ga", 0.6667, 0.6667, 0.1699], ["Ga", 0.8333, 1.0, 0.1699], ["Ga", 0.6667, 0.1667, 0.1699], ["Ga", 0.8333, 0.5, 0.1699], ["Ga", 0.0, 0.8333, 0.1699], ["Ga", 1.0, 0.3333, 0.1699], ["N", 0.0, 0.5, 0.1839], ["N", 0.1667, 0.8333, 0.1839], ["N", 0.0, 0.0, 0.1839], ["N", 0.1667, 0.3333, 0.1839], ["N", 0.3333, 0.6667, 0.1839], ["N", 0.3333, 0.1667, 0.1839], ["N", 0.5, 0.5, 0.1839], ["N", 0.6667, 0.8333, 0.1839], ["N", 0.5, 0.0, 0.1839], ["N", 0.6667, 0.3333, 0.1839], ["N", 0.8333, 0.6667, 0.1839], ["N", 0.8333, 0.1667, 0.1839], ["Ga", 0.0, 0.5, 0.2266], ["Ga", 0.1667, 0.8333, 0.2266], ["Ga", 0.0, 0.0, 0.2266], ["Ga", 0.1667, 0.3333, 0.2266], ["Ga", 0.3333, 0.6667, 0.2266], ["Ga", 0.3333, 0.1667, 0.2266], ["Ga", 0.5, 0.5, 0.2266], ["Ga", 0.6667, 0.8333, 0.2266], ["Ga", 0.5, 0.0, 0.2266], ["Ga", 0.6667, 0.3333, 0.2266], ["Ga", 0.8333, 0.6667, 0.2266], ["Ga", 0.8333, 0.1667, 0.2266], ["N", 0.1667, 0.6667, 0.2405], ["N", 0.3333, 1.0, 0.2405], ["N", 0.1667, 0.1667, 0.2405], ["N", 0.3333, 0.5, 0.2405], ["N", 0.5, 0.8333, 0.2405], ["N", 0.5, 0.3333, 0.2405], ["N", 0.6667, 0.6667, 0.2405], ["N", 0.8333, 1.0, 0.2405], ["N", 0.6667, 0.1667, 0.2405], ["N", 0.8333, 0.5, 0.2405], ["N", 0.0, 0.8333, 0.2405], ["N", 1.0, 0.3333, 0.2405], ["H", 0.3333, 1.0, 0.2628], ["H", 0.1667, 0.1667, 0.2628], ["H", 0.3333, 0.5, 0.2628], ["H", 0.5, 0.8333, 0.2628], ["H", 0.6667, 0.6667, 0.2628], ["H", 0.6667, 0.1667, 0.2628], ["H", 0.8333, 0.5, 0.2628], ["H", 0.0, 0.8333, 0.2628], ["H", 1.0, 0.3333, 0.2628], ["O", 0.0358, 0.5799, 0.7508], ["O", 0.5886, 0.9208, 0.7055], ["O", 0.5056, 0.9809, 0.958], ["O", 0.5479, 0.4087, 0.7048], ["O", 0.9803, 0.4726, 0.8131], ["O", 0.2943, 0.6842, 0.8476], ["Ga", 0.7459, 0.3366, 0.883], ["O", 0.0879, 0.1231, 0.7488], ["O", 0.6946, 0.1511, 0.8129], ["Ga", 0.0902, 0.9078, 0.9365], ["Ga", 0.6631, 0.3643, 0.7359], ["O", 0.8613, 0.7146, 0.6518], ["Ga", 0.1313, 0.6392, 0.8273], ["O", 0.217, 0.2412, 0.6956], ["O", 0.9636, 0.1918, 0.8031], ["O", 0.14, 0.6619, 0.6962], ["Ga", 0.9019, 0.5075, 0.7788], ["O", 0.8587, 0.9519, 0.917], ["O", 0.1613, 0.8362, 0.6517], ["O", 0.0317, 0.0128, 0.96], ["Ga", 0.5269, 0.8361, 0.6695], ["O", 0.0783, 0.206, 0.9046], ["O", 0.7685, 0.0512, 0.7545], ["Ga", 0.436, 0.6789, 0.7696], ["O", 0.8457, 0.5236, 0.6968], ["O", 0.359, 0.9919, 0.7056], ["O", 0.2095, 0.0074, 0.9087], ["O", 0.5825, 0.7025, 0.7478], ["O", 0.1172, 0.3185, 0.9594], ["Ga", 0.8681, 0.2766, 0.8239], ["O", 0.9424, 0.7713, 0.9139], ["Ta", 0.6371, 0.5311, 0.8381], ["O", 0.6738, 0.5401, 0.9232], ["O", 0.9849, 0.3821, 0.6999], ["O", 0.6744, 0.2344, 0.7062], ["Ga", 0.3232, 0.0678, 0.8378], ["O", 0.3424, 0.0907, 0.7995], ["Ta", 0.1344, 0.5347, 0.7255], ["O", 0.688, 0.3732, 0.9623], ["O", 0.3777, 0.6606, 0.6539], ["O", 0.8308, 0.2151, 0.6519], ["Ga", 0.334, 0.8265, 0.9443], ["O", 0.5572, 0.3937, 0.8041], ["Ga", 0.1415, 0.4876, 0.9432], ["Ga", 0.8383, 0.8608, 0.6717], ["O", 0.9935, 0.0135, 0.6503], ["O", 0.3667, 0.1556, 0.6522], ["O", 0.913, 0.0417, 0.8562], ["Ga", 0.065, 0.8365, 0.7911], ["O", 0.0038, 0.8336, 0.7007], ["Ga", 0.5001, 0.3292, 0.6692], ["O", 0.4637, 0.4989, 0.8512], ["Ga", 0.7301, 0.8962, 0.7275], ["O", 0.6488, 0.7453, 0.8981], ["Ga", 0.6519, 0.1066, 0.933], ["Ga", 0.2228, 0.31, 0.7321], ["O", 0.6835, 0.0399, 0.8989], ["Ga", 0.9584, 0.1755, 0.7619], ["Ta", 0.4115, 0.273, 0.7813], ["Ga", 0.2237, 0.1668, 0.8961], ["O", 0.8195, 0.1451, 0.9554], ["O", 0.9, 0.6682, 0.7912], ["Ga", 0.0288, 0.9449, 0.7335], ["O", 0.0888, 0.7204, 0.8599], ["Ga", 0.9731, 0.1255, 0.9387], ["O", 0.3883, 0.9773, 0.8564], ["Ta", 0.0631, 0.1256, 0.829], ["O", 0.3603, 0.5814, 0.8041], ["Ga", 0.3062, 0.4286, 0.828], ["Ga", 0.056, 0.3399, 0.8826], ["Ga", 0.3256, 0.9792, 0.6678], ["Ta", 0.8288, 0.3474, 0.6779], ["Ga", 0.9279, 0.6639, 0.8813], ["O", 0.8773, 0.5011, 0.9028], ["O", 0.3474, 0.8009, 0.9076], ["O", 0.491, 0.2302, 0.7505], ["O", 0.1842, 0.8428, 0.9602], ["Ta", 0.9932, 0.6837, 0.6792], ["O", 0.4491, 0.4511, 0.6517], ["O", 0.7051, 0.548, 0.7471], ["O", 0.8801, 0.2962, 0.8652], ["O", 0.6633, 0.3472, 0.6521], ["Ta", 0.7547, 0.7427, 0.93], ["O", 0.4697, 0.9542, 0.6509], ["Ga", 0.4639, 0.7465, 0.8287], ["O", 0.1376, 0.3311, 0.8482], ["O", 0.0885, 0.3566, 0.7482], ["O", 0.0431, 0.969, 0.8102], ["O", 0.7949, 0.6682, 0.859], ["O", 0.1486, 0.8971, 0.7548], ["O", 0.9019, 0.0146, 0.7006], ["O", 0.2948, 0.6516, 0.9607], ["O", 0.3941, 0.3114, 0.9059], ["O", 0.6714, 0.3874, 0.8536], ["O", 0.2916, 0.5048, 0.7089], ["O", 0.8553, 0.8556, 0.7523], ["Ta", 0.5126, 0.3503, 0.9376], ["O", 0.2137, 0.1297, 0.8556], ["Ga", 0.6051, 0.5845, 0.7198], ["O", 0.3708, 0.3908, 0.7565], ["Ga", 0.7523, 0.6912, 0.7738], ["O", 0.133, 0.4918, 0.9046], ["O", 0.6975, 0.7474, 0.6987], ["O", 0.6776, 0.79, 0.9609], ["O", 0.4707, 0.4615, 0.9617], ["O", 0.1975, 0.7836, 0.7996], ["Ga", 0.0506, 0.1598, 0.6767], ["Ga", 0.2946, 0.8572, 0.7615], ["Ga", 0.3056, 0.4705, 0.6705], ["O", 0.9911, 0.5022, 0.9602], ["O", 0.5195, 0.8412, 0.7936], ["O", 0.661, 0.6633, 0.808], ["O", 0.8574, 0.6779, 0.9626], ["O", 0.484, 0.992, 0.7567], ["O", 0.3021, 0.6967, 0.7484], ["O", 0.7774, 0.3468, 0.7628], ["Ga", 0.2796, 0.812, 0.8741], ["O", 0.1425, 0.3342, 0.6515], ["O", 0.612, 0.8527, 0.8509], ["Ta", 0.7416, 0.9306, 0.8807], ["O", 0.6278, 0.243, 0.9142], ["Ga", 0.5347, 0.0512, 0.7184], ["Ga", 0.8424, 0.5193, 0.9425], ["Ga", 0.6305, 0.0306, 0.7832], ["O", 0.962, 0.5158, 0.6508], ["O", 0.2471, 0.2656, 0.8068], ["O", 0.6856, 0.8628, 0.6498], ["O", 0.4004, 0.1899, 0.961]]}, "definitions": "The barrier for holes is the channel's valence edge less the insulator's, and that for electrons is the insulator's conduction edge less the channel's. By our own rule, the glass's valence edge passes over one filled level for every 20 anions, which in oxides usually puts it 0.2 to 0.7 eV under the highest, and with nitrogen can put it further. Its conduction edge passes over up to as many empty levels that are spread over fewer than ten atoms.", "run_times": ["r²SCAN and HSE06 on the channel's crystal (4 atoms): 11 s on 16 vCPUs (Intel Xeon).", "melt, quench and vibrations of the glass with PET-MAD, 6 runs (119 atoms): 1,304 to 4,100 s each on 4 vCPUs (AMD EPYC, Intel Xeon).", "r²SCAN relaxation of the glass in the DFT code, 6 runs (119 atoms): 457 to 924 s each on 16 vCPUs (AMD EPYC, Intel Xeon).", "levels of the glass in the DFT code, once with HSE06 and twice with dielectric-dependent PBE0, 6 runs (119 atoms): 410 to 1,255 s each on 16 vCPUs (AMD EPYC, Intel Xeon).", "melt and quench of the insulator on the channel with PET-MAD, 10 runs (296 atoms): 1,293 to 9,352 s each on 16 vCPUs (AMD EPYC).", "r²SCAN relaxation of the stack in the DFT code, 10 runs (386 atoms): 459 to 924 s each on 16 vCPUs (Intel Xeon)."]}